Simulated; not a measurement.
{"material": "amorphous SiO₂/largely crystalline HfO₂ with an oxide layer of 75% Gd and 25% Ra", "family": "dipole layers between amorphous silica and largely crystalline hafnia", "design": {"dopant": "Gd", "codopant": "Ra", "share": 25}, "added_cations_1e14_per_cm2": {"Gd": 5.44, "Ra": 1.81}, "method": "Learned potentials made this structure. NEP89 quenched the two films, and PET-MAD relaxed them, and then, with every mass set to 25 u, melted the middle of the stack at 5000 K, held it at 3200 K for 4.5 ps, cooled it to 1400 K in 9 ps and then to 100 K, and relaxed it. r²SCAN in VASP at 420 eV (PAW, Γ point, dipole correction) then relaxed it for up to 12 steps, towards 0.12 eV/Å. Atoms tagged 0 stayed where the potentials put them, and those tagged 2 moved as one body. A threshold shift is the vacuum step of a blank, which is the same stack with a layer of HfO₂, less this stack's. The learned potential is poor for open 4f shells, so it melted Y in place of Gd, and only the DFT relaxation tells the two apart. There Gd is trivalent, with its 4f electrons held in the core, so their levels are left out of the gap. Our DFT code has no PAW file of Eu, Gd or Yb with 4f in the core, so VASP calculated these cells. The undoped ones are our DFT code's.", "check_against_measurements": "This method missed its check: for six elements, differences between mean shifts were 0.32 V off, where 0.25 was allowed and predicting no change gives 0.44. That supports a large change's direction, and not its size. The other quantities are unchecked. Measured with Gd alone, in other stacks: about −0.35 V from a cap of unknown dose, though +0.11 V without the gate's silicon overlayer (Caraveo-Frescas et al., Applied Physics Letters, 2012). No measured shift was compared for Ra.", "limits": "There is no silicon channel, gate metal or fixed charge, and the layer was put at the interface by hand. The potentials have no explicit long-range electrostatics. PET-MAD's energies favour large dipoles more than r²SCAN's do, so it probably exaggerates differences between layers. The slab's free faces can set its gap. The melt's height is fixed by an assumed volume for each oxide, which the added thickness mostly repeats.", "note": "This is one small glass. Its step scatters from glass to glass by 0.6 to 1.2 V, depending on the layer, so only the mean of many is a prediction. A state's shares are of its weight inside VASP's PAW spheres, and another division would give other shares.", "zero_of_the_shifts": "The blank only adds HfO₂ to HfO₂, which should shift nothing, yet its vacuum step lies 0.26 ± 0.05 V from that of the stack with no layer, for an unknown cause. So the zero of these shifts is unsure by about that much, and those from the blank were mostly more negative than the measured ones.", "threshold_shift_of_all_cells_V": {"mean": -0.665, "standard_error": 0.073, "cells": 128, "mean_from_the_stack_with_no_layer": -0.4}, "r2SCAN": {"vacuum_step_hafnia_less_silica_eV": 0.72, "slab_gap_eV": 3.302, "highest_filled_state_shares": {"O": 0.95, "Si": 0.0, "Hf": 0.05, "Ra": 0.0, "Gd": 0.0}, "lowest_empty_state_shares": {"O": 0.32, "Si": 0.15, "Hf": 0.17, "Ra": 0.01, "Gd": 0.35}, "threshold_shift_V": -1.454, "largest_force_left_eV_per_angstrom": 0.189, "dopants": {"Gd": {"effective_coordination_number": 5.14, "oxygen_bond_angstrom": 2.287, "share_of_its_oxygens_on_Si": 0.46, "share_of_its_oxygens_on_Hf": 0.5}, "Ra": {"effective_coordination_number": 6.42, "oxygen_bond_angstrom": 2.856, "share_of_its_oxygens_on_Si": 0.0, "share_of_its_oxygens_on_Hf": 1.0}}, "Si_O_Si_bridges": 43, "oxygens_on_one_Si": 10, "O_O_bonds": 0}, "structure_from_the_learned_potentials": {"cell_angstrom": [10.5, 10.5, 30.0], "elements": "O O Si O O O O O O O Si O O O Si Si O O Si Si O O Si Si O O Si O Si Si O Si Si Si Si Si O Si Si O Si O Si O O O O O Si O O O O O O Si O O O O O O O Si O O Si O O O O O O Hf Hf Hf O O O Hf O O O O O Hf O O O Hf Hf Hf O O O Hf O O O O O Hf O O O O O O O Hf O O O O Hf O Hf O O Hf Hf O O O Hf O O O O O Hf O Hf Hf Hf Hf O Hf O O O Hf O Hf O Ra O Ra O O O Gd Gd Gd O Gd O Gd O O Gd O O", "tags": "1010001011010010111101101000001110001111111110101111000010000010000101112211222121112211111212222121121221212212111112122111222222211112111222211111111111111111111", "positions_angstrom": [[8.669, 8.926, 10.255], [10.096, 2.97, 6.346], [2.73, 0.411, 11.134], [10.276, 7.886, 8.469], [8.275, 9.634, 7.826], [0.673, 5.413, 7.588], [7.946, 3.606, 10.65], [6.567, 9.819, 5.681], [1.113, 6.374, 10.081], [10.13, 10.389, 12.531], [7.968, 6.648, 6.695], [6.558, 3.859, 14.189], [10.433, 0.871, 7.89], [6.603, 4.826, 8.687], [7.498, 6.573, 12.601], [10.237, 1.318, 6.336], [4.003, 3.332, 13.679], [8.662, 2.066, 13.117], [7.397, 0.983, 13.15], [1.4, 5.133, 11.092], [8.426, 7.992, 5.839], [2.97, 1.995, 11.212], [5.5, 3.3, 13.063], [3.906, 7.888, 8.245], [3.875, 8.428, 12.557], [9.047, 0.356, 5.711], [1.273, 0.52, 8.721], [5.052, 3.951, 6.865], [8.095, 9.594, 6.213], [8.754, 8.41, 8.778], [5.628, 3.97, 11.521], [4.555, 8.804, 11.112], [2.968, 2.806, 9.789], [2.573, 0.771, 6.182], [4.541, 2.48, 7.316], [5.128, 10.182, 6.346], [4.203, 10.355, 10.851], [10.044, 1.453, 12.377], [7.582, 9.162, 11.388], [8.132, 8.142, 12.536], [6.716, 4.627, 10.402], [6.128, 8.585, 11.054], [2.795, 9.217, 13.526], [2.572, 4.302, 10.261], [1.596, 5.377, 12.688], [2.347, 10.496, 7.617], [5.952, 1.702, 13.08], [4.578, 6.407, 8.096], [9.484, 3.332, 10.293], [10.444, 4.314, 11.181], [7.076, 6.066, 11.103], [9.903, 1.849, 10.79], [7.896, 7.128, 8.264], [5.435, 1.147, 7.028], [3.135, 2.264, 6.52], [9.962, 4.317, 7.308], [7.468, 0.202, 11.73], [4.354, 2.448, 8.923], [2.32, 7.533, 8.006], [6.473, 6.124, 6.338], [8.878, 5.3, 6.585], [1.109, 0.936, 5.501], [3.93, 8.08, 9.847], [0.96, 6.769, 8.481], [9.624, 3.639, 8.755], [4.681, 8.892, 7.231], [5.628, 5.337, 7.488], [1.748, 2.099, 9.005], [3.78, 10.468, 5.422], [2.317, 0.047, 12.662], [7.344, 9.85, 19.915], [1.569, 10.305, 10.146], [5.755, 5.67, 22.567], [7.01, 2.168, 24.149], [4.481, 5.016, 17.05], [9.32, 9.233, 19.849], [8.478, 5.672, 22.754], [5.756, 2.168, 22.567], [5.718, 0.419, 24.524], [7.153, 3.451, 16.038], [5.716, 7.424, 24.523], [9.647, 7.38, 20.915], [5.412, 3.283, 17.087], [2.54, 4.63, 16.563], [0.463, 3.92, 24.515], [9.594, 7.42, 23.042], [10.268, 5.369, 18.229], [7.163, 4.662, 19.661], [4.567, 3.97, 20.96], [2.663, 10.274, 19.676], [7.948, 10.129, 16.345], [7.012, 9.166, 24.149], [1.99, 1.574, 20.056], [3.23, 2.171, 22.763], [5.758, 9.165, 22.565], [9.593, 3.92, 23.041], [0.464, 0.419, 24.516], [6.684, 5.479, 16.568], [8.48, 9.169, 22.755], [9.339, 10.247, 18.013], [7.44, 1.496, 16.555], [4.342, 7.423, 23.053], [6.195, 8.982, 16.443], [8.16, 7.418, 24.572], [2.905, 3.92, 24.575], [0.038, 2.419, 18.281], [5.717, 3.922, 24.524], [9.649, 0.604, 20.809], [8.157, 3.92, 24.567], [1.755, 9.169, 24.149], [9.198, 3.679, 15.861], [0.463, 7.42, 24.516], [4.336, 5.784, 18.78], [1.224, 2.205, 15.918], [5.528, 5.615, 20.429], [2.297, 0.012, 17.641], [0.46, 3.965, 16.883], [0.506, 5.664, 22.559], [9.757, 4.014, 20.792], [1.756, 5.668, 24.147], [7.012, 5.67, 24.148], [8.736, 5.785, 13.187], [6.94, 7.165, 20.279], [7.679, 10.387, 14.301], [9.593, 0.421, 23.043], [3.228, 9.172, 22.763], [2.904, 0.421, 24.578], [3.229, 5.672, 22.761], [0.503, 2.168, 22.561], [8.159, 0.419, 24.57], [4.344, 0.421, 23.054], [1.863, 7.625, 16.582], [6.568, 7.178, 15.569], [8.675, 5.992, 19.777], [5.664, 8.921, 20.41], [4.344, 3.922, 23.052], [8.524, 7.921, 15.571], [0.178, 2.245, 20.401], [4.427, 6.77, 15.828], [0.505, 9.165, 22.561], [8.476, 2.169, 22.755], [1.757, 2.17, 24.147], [2.902, 7.42, 24.576], [0.504, 0.712, 17.143], [0.366, 5.537, 15.37], [6.398, 2.09, 19.971], [6.294, 6.77, 13.65], [1.854, 6.49, 20.266], [0.697, 2.332, 13.12], [4.386, 7.346, 20.982], [1.026, 9.133, 19.704], [2.561, 1.833, 14.196], [3.704, 8.84, 16.785], [10.255, 7.2, 16.888], [4.247, 9.077, 18.873], [10.049, 4.288, 13.688], [8.932, 7.616, 18.532], [9.859, 8.869, 13.904], [1.568, 8.218, 13.821], [3.339, 10.008, 14.826], [2.344, 6.234, 14.828], [10.091, 10.193, 15.639], [4.414, 0.125, 20.868]]}, "structure_after_r2SCAN": {"cell_angstrom": [10.5, 10.5, 30.0], "elements": "O O Si O O O O O O O Si O O O Si Si O O Si Si O O Si Si O O Si O Si Si O Si Si Si Si Si O Si Si O Si O Si O O O O O Si O O O O O O Si O O O O O O O Si O O Si O O O O O O Hf Hf Hf O O O Hf O O O O O Hf O O O Hf Hf Hf O O O Hf O O O O O Hf O O O O O O O Hf O O O O Hf O Hf O O Hf Hf O O O Hf O O O O O Hf O Hf Hf Hf Hf O Hf O O O Hf O Hf O Ra O Ra O O O Gd Gd Gd O Gd O Gd O O Gd O O", "tags": "1010001011010010111101101000001110001111111110101111000010000010000101112211222121112211111212222121121221212212111112122111222222211112111222211111111111111111111", "positions_angstrom": [[8.759, 8.973, 10.237], [10.096, 2.97, 6.346], [2.772, 0.411, 11.094], [10.276, 7.886, 8.469], [8.275, 9.634, 7.826], [0.673, 5.413, 7.588], [7.964, 3.585, 10.64], [6.567, 9.819, 5.681], [1.113, 6.369, 10.067], [10.134, 10.316, 12.446], [7.968, 6.648, 6.695], [6.794, 3.812, 14.123], [10.433, 0.871, 7.89], [6.603, 4.826, 8.687], [7.669, 6.611, 12.553], [10.237, 1.318, 6.336], [4.131, 3.521, 13.735], [8.712, 2.03, 13.081], [7.385, 1.016, 13.115], [1.416, 5.114, 11.056], [8.426, 7.992, 5.839], [3.001, 2.003, 11.211], [5.6, 3.388, 13.062], [3.906, 7.888, 8.245], [4.102, 8.491, 12.506], [9.047, 0.356, 5.711], [1.273, 0.52, 8.721], [5.052, 3.951, 6.865], [8.095, 9.594, 6.213], [8.754, 8.41, 8.778], [5.672, 4.068, 11.518], [4.661, 8.857, 11.021], [2.979, 2.81, 9.787], [2.573, 0.771, 6.182], [4.541, 2.48, 7.316], [5.128, 10.182, 6.346], [4.25, 10.396, 10.746], [10.083, 1.385, 12.341], [7.627, 9.227, 11.327], [8.1, 8.232, 12.509], [6.773, 4.655, 10.398], [6.221, 8.642, 10.808], [2.957, 9.209, 13.454], [2.595, 4.314, 10.204], [1.676, 5.338, 12.622], [2.347, 10.496, 7.617], [5.945, 1.766, 12.999], [4.578, 6.407, 8.096], [9.502, 3.295, 10.286], [10.485, 4.27, 11.137], [7.232, 6.083, 11.061], [9.91, 1.805, 10.75], [7.896, 7.128, 8.264], [5.435, 1.147, 7.028], [3.135, 2.264, 6.52], [9.962, 4.317, 7.308], [7.452, 0.251, 11.683], [4.354, 2.448, 8.923], [2.32, 7.533, 8.006], [6.473, 6.124, 6.338], [8.878, 5.3, 6.585], [1.109, 0.936, 5.501], [3.929, 8.093, 9.835], [0.96, 6.769, 8.481], [9.624, 3.639, 8.755], [4.681, 8.892, 7.231], [5.628, 5.337, 7.488], [1.758, 2.094, 9.005], [3.78, 10.468, 5.422], [2.39, 0.008, 12.604], [7.391, 9.686, 19.7], [1.594, 10.301, 10.129], [5.778, 5.562, 22.4], [7.033, 2.06, 23.981], [4.592, 4.916, 16.904], [9.364, 9.075, 19.725], [8.501, 5.564, 22.586], [5.778, 2.06, 22.399], [5.741, 0.311, 24.356], [7.277, 3.356, 16.021], [5.739, 7.316, 24.356], [9.676, 7.284, 20.783], [5.487, 3.16, 16.91], [2.66, 4.508, 16.457], [0.486, 3.812, 24.348], [9.617, 7.312, 22.874], [10.475, 5.277, 18.143], [7.178, 4.552, 19.508], [4.551, 3.894, 20.806], [2.687, 10.074, 19.549], [8.06, 10.056, 16.25], [7.035, 9.058, 23.981], [1.949, 1.339, 19.93], [3.253, 2.063, 22.596], [5.781, 9.057, 22.398], [9.615, 3.812, 22.873], [0.487, 0.311, 24.348], [6.833, 5.363, 16.509], [8.503, 9.061, 22.588], [9.525, 9.984, 17.826], [7.623, 1.426, 16.611], [4.365, 7.315, 22.886], [6.332, 8.888, 16.376], [8.182, 7.31, 24.404], [2.927, 3.812, 24.408], [0.13, 2.307, 18.137], [5.739, 3.814, 24.356], [9.652, 0.465, 20.638], [8.18, 3.812, 24.4], [1.778, 9.061, 23.981], [9.302, 3.626, 15.821], [0.485, 7.312, 24.348], [4.397, 5.658, 18.619], [1.326, 2.131, 15.798], [5.556, 5.504, 20.288], [2.341, -0.1, 17.523], [0.6, 3.894, 16.813], [0.529, 5.556, 22.392], [9.8, 3.891, 20.641], [1.779, 5.56, 23.98], [7.034, 5.562, 23.981], [9.048, 5.993, 13.057], [6.982, 7.035, 20.211], [7.592, 10.446, 14.286], [9.616, 0.313, 22.875], [3.25, 9.064, 22.595], [2.926, 0.313, 24.41], [3.251, 5.564, 22.594], [0.526, 2.06, 22.394], [8.182, 0.311, 24.403], [4.367, 0.313, 22.887], [2.003, 7.573, 16.376], [6.713, 7.082, 15.553], [8.678, 5.866, 19.718], [5.713, 8.806, 20.281], [4.367, 3.814, 22.884], [8.646, 7.869, 15.486], [0.184, 2.1, 20.278], [4.598, 6.663, 15.714], [0.528, 9.057, 22.393], [8.499, 2.061, 22.587], [1.78, 2.062, 23.98], [2.925, 7.312, 24.409], [0.589, 0.632, 17.002], [0.486, 5.447, 15.307], [6.352, 1.959, 19.804], [6.484, 6.626, 13.633], [1.907, 6.22, 20.181], [0.762, 2.263, 13.033], [4.43, 7.242, 20.821], [1.072, 8.911, 19.516], [2.702, 1.857, 14.133], [3.853, 8.778, 16.655], [10.4, 7.166, 16.879], [4.307, 8.963, 18.747], [10.038, 4.215, 13.703], [8.907, 7.432, 18.433], [10.028, 8.706, 13.8], [1.77, 8.157, 13.674], [3.492, 10.032, 14.731], [2.492, 6.125, 14.697], [10.153, 10.188, 15.442], [4.447, -0.002, 20.713]]}, "run_times": ["melt and quench of 2 cells with the learned potential PET-MAD, 64 runs (163 atoms): 2,218 to 5,334 s each on 4 vCPUs (AMD EPYC, Intel Xeon).", "r²SCAN relaxation in VASP, 128 runs (163 atoms): 1,166 to 4,806 s each on 16 vCPUs (AMD EPYC, Intel Xeon).", "HSE06 single point in VASP, 4 runs (163 atoms): 1,309 to 2,585 s each on 16 vCPUs (AMD EPYC, Intel Xeon)."]}